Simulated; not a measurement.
{"formula": "Tl5Ce2Br12", "space_group": "C2/m", "property": "electric field gradients and quadrupole couplings", "method": {"name": "r²SCAN+U (U = 1 eV on Ce)", "program": "dft", "known_error": "In our tests on 74 crystals, none a known magnet or with a U, 83 quadrupole couplings lay typically 10% from the measured ones, but small ones can be far off, and in four salts with nearly degenerate d orbitals Fe's Mössbauer splittings were mostly 1.6 to 3 times too large."}, "notes": ["The gradients are for atoms at rest. Vzz is the tensor's principal value of largest size. A coupling is the size of eQVzz/h, for the isotope's tabulated quadrupole moment Q (Stone, IAEA, INDC(NDS)-0833, 2021). A site's number counts its element's sites in the structure's order.", "Spin–orbit coupling is left out, which can move the gradients at and beside Tl and Ce. In our tests it moved some heavy elements' by next to nothing, and Bi's in Bi₂Se₃ by over half.", "We haven't compared a gradient at Tl1, Tl2 and Tl3 with measurement, so the known error doesn't cover it.", "The gradients are those of the magnetic state, whose order, uneven filling of the orbitals or slight distortion can give a site a gradient or an asymmetry that the structure's symmetry forbids. Where it makes a site's atoms differ, the largest is given. An NQR line leaves out the hyperfine field of that order, which would split it.", "The remaining notes are on the crystal's structure and ground state.", "In our tests on UO₂, CeO₂ and CeF₃, the gap in r²SCAN+U was about 1 to 3 eV too narrow (against the measured gaps in Chen and Kaltsoyannis, J. Phys. Chem. C 126, 11426, 2022; Lukens et al., Chemical Science, 2023; and Itoh et al., Journal of Luminescence, 2009).", "r²SCAN+U can choose the wrong magnetic order, or give one to a crystal that really has none."], "caution": "The crystal's structure or ground state is in some doubt; see the notes after the results.", "structure": {"cell": {"a": 17.712, "b": 8.738, "c": 10.14, "beta": 109.66}, "sites": [["Tl", "2a", 0, 0, 0], ["Tl", "4i", 0.2787, 0, 0.1142], ["Tl", "4i", 0.3134, 0, 0.6906], ["Ce", "4h", 0, 0.2545, 0.5], ["Br", "4i", -0.0027, 0, 0.6885], ["Br", "4i", 0.4942, 0, 0.2952], ["Br", "8j", 0.1279, 0.236, 0.0555], ["Br", "8j", 0.1706, 0.2719, 0.595]], "relaxed_in": "r²SCAN+U (U = 1 eV on Ce)", "starting_structure": "a calculated one from the Alexandria database"}, "values": {"sites": {"Tl1": {"Vzz_1e21_V_per_m2": 21.8, "asymmetry": 0.13}, "Tl2": {"Vzz_1e21_V_per_m2": 7.45, "asymmetry": 0.37}, "Tl3": {"Vzz_1e21_V_per_m2": 4.69, "asymmetry": 0.32}, "Ce": {"Vzz_1e21_V_per_m2": null}, "Br1": {"Vzz_1e21_V_per_m2": -12.1, "asymmetry": 0.44, "Vzz_axis": "at 90° to its shortest bond (to Ce)", "isotope": "79Br", "quadrupole_coupling_size_MHz": 90.2, "highest_NQR_line_MHz": 46.5}, "Br2": {"Vzz_1e21_V_per_m2": -5.23, "asymmetry": 0.22, "Vzz_axis": "at 84° to its shortest bond (to Ce)", "isotope": "79Br", "quadrupole_coupling_size_MHz": 39.0, "highest_NQR_line_MHz": 19.7}, "Br3": {"Vzz_1e21_V_per_m2": 22.6, "asymmetry": 0.24, "Vzz_axis": "towards a neighbouring Tl", "isotope": "79Br", "quadrupole_coupling_size_MHz": 169, "highest_NQR_line_MHz": 85.3}, "Br4": {"Vzz_1e21_V_per_m2": 3.78, "asymmetry": 0.34, "Vzz_axis": "at 21° to its shortest bond (to Ce)", "isotope": "79Br", "quadrupole_coupling_size_MHz": 28.2, "highest_NQR_line_MHz": 14.4}}}, "ground_state": {"method": "r²SCAN+U", "program": "dft", "energy_above_hull_meV_per_atom": 96, "magnetic_order": "ferromagnetic", "kind_of_order_is_decided_in_this_method": false}, "notes_on_the_results": {"notes": ["In 10²¹ V/m², Vzz comes out as −9.77 (asymmetry 0.55) at Ce. That isn't given as a value, since the f shell may be partly filled, and this calculation can't be relied on for which of its orbitals are filled.", "By Löwdin's projections, Br1's p orbital along the axis of Vzz holds 1.87 electrons, and the two across it 1.74 each on average; Br2's p orbital along the axis of Vzz holds 1.81 electrons, and the two across it 1.76 each on average; Br3's p orbital along the axis of Vzz holds 1.65 electrons, and the two across it 1.87 each on average. These counts move charge from anions to cations, so they compare only between sites with like neighbours, and to about 0.03 electron. In our tests such counts followed large changes of a gradient, but not always those of about 10%.", "The remaining notes are on the crystal's structure and ground state.", "The crystal's relaxation moved far from the starting structure.", "The magnetic order is undecided, since the lowest states are too close to rank with confidence.", "The electrons with a U may settle in several states, and this is the lowest that a search found in this cell."]}, "run_times": {"this_property": ["r²SCAN+U single point with electric field gradients (19 atoms, 100 k-points, spin-polarised): 2.4 min on 16 vCPUs (Intel Xeon).", "r²SCAN+U single point (19 atoms, 100 k-points, spin-polarised): 2.1 min on 16 vCPUs (Intel Xeon).", "Together these used 72 vCPU-minutes."]}}